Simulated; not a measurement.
{"formula": "Zn5Se4S", "space_group": "R3m", "property": "point defect", "of": {"defect": "S on Zn's site", "site": ["Zn", "3a", 0, 0, 0.5988]}, "method": {"name": "HSE06 supercell at one k-point, with the atoms held where r²SCAN left them after a search in PBEsol, and corrected for its size", "program": "VASP 6.6.1, with our DFT code for the band gap and the permittivities, and pydefect 0.10.1 for the correction", "known_error": "This sort of defect wasn't checked systematically, but donors' levels deeper than 0.1 eV were 0.3 eV from measured ones on average, and anion vacancies' 0.5 eV."}, "notes": ["Only the nearest neighbours are listed, so longer bonds may be left out.", "The remaining notes are on the crystal's structure and ground state.", "The gap in r²SCAN is typically 20 to 30% too narrow, by our tests."], "caution": "Some of these results are doubtful; see the notes after them.", "structure": {"cell": {"a": 3.967, "c": 48.6}, "sites": [["Zn", "3a", 0, 0, 0], ["Zn", "3a", 0, 0, 0.1978], ["Zn", "3a", 0, 0, 0.3956], ["Zn", "3a", 0, 0, 0.5988], ["Zn", "3a", 0, 0, 0.7968], ["Se", "3a", 0, 0, 0.1474], ["Se", "3a", 0, 0, 0.5484], ["Se", "3a", 0, 0, 0.7464], ["Se", "3a", 0, 0, 0.9495], ["S", "3a", 0, 0, 0.3476]], "relaxed_in": "r²SCAN", "starting_structure": "a calculated one from the Materials Project"}, "values": {"host_band_gap_eV": 2.45, "stable_charges": [1, 0, -2], "further_charges_may_be_stable": true, "transition_levels": [{"charges": "+1/0", "above_valence_band_eV": 0.37, "below_conduction_band_eV": 2.09}, {"charges": "0/-2", "above_valence_band_eV": 1.74, "below_conduction_band_eV": 0.71}]}, "ground_state": {"method": "r²SCAN", "program": "our DFT code", "energy_above_hull_meV_per_atom": 8, "magnetic_order": "none"}, "repeats": [{"of": "the study of a defect in HSE06", "report": ["Our DFT code repeated one HSE06 run for each charge that counts, on the structure that was picked from VASP's runs, with its own PAW files. Counting from the valence-band top, it has (+2/+1) at 0.02 eV; (+1/0) at 0.34 eV; (0/−2) at 1.78 eV, where VASP has (+1/0) at 0.37 eV; (0/−2) at 1.74 eV. VASP's values are in brackets. The gap, the step from the supercell's k-point to the true valence-band top and the permittivity weren't repeated. Our DFT code's orbitals weren't examined, so VASP's runs decide which states count."], "run_times": {"this_calculation": ["Our DFT code, HSE06 single point, 6 runs (70 atoms, 1 k-point): from 1.9 min (charged cell) to 4.4 min (spin-polarised, charged cell) on 16 vCPUs (AMD EPYC), summing to 17 min.", "pydefect, finite-size charge corrections, 4 runs: 3 s each on 4 vCPUs (AMD EPYC), summing to 12 s.", "Our DFT code, r²SCAN single point with band energies (10 atoms, 100 k-points, bands at 26 k-points): 17 s on 4 vCPUs (AMD EPYC).", "Together these used 4.6 vCPU-hours."]}}], "notes_on_the_results": {"notes": ["Charges from +4 to −2 were calculated, in a supercell of 70 atoms whose images lie 10.5 Å apart. There, at one mean-value k-point, away from Γ, VASP relaxed 27 defect structures with PBEsol, and then, with r²SCAN, the best at each charge that the defect held. A relaxation stops, often at its first step in the second functional, once it is predicted to gain under 4 meV more in the first or 8 meV in the second, and that gain is counted. One that runs out of steps may have up to 50 meV left. The size correction (after Kumagai and Oba) uses a static permittivity of 9.3 to 9.4 by axis. Of three sites it is on the one that is lowest at a charge of +4, by 0.30 and 0.60 eV in PBEsol. Its other charges were started only there, and on another site its levels may differ. Of the five sites that Zn has, only three were calculated.", "VASP then ran HSE06 on five of the defect's structures and on the perfect cell, with the atoms held. Those are the states that were stable in r²SCAN or might become so, and the hybrid hasn't tested any other charge. The valence-band top is the perfect cell's highest level, moved by r²SCAN's step from its k-point to the true top, and the gap of 2.5 eV is HSE06's by our DFT code.", "As the Fermi level rises through the gap, the defect's charge goes from +1 to 0, then −2. (+1/0) lies 0.37 eV above the valence-band top and 2.09 eV below the conduction-band bottom. (0/−2) lies 1.74 eV above the valence-band top and 0.71 eV below the conduction-band bottom. It takes more than one electron at once, but there the charge −1 lies 0.03 eV higher, so near that a negative U isn't shown.", "Counting from the valence-band top, the study from r²SCAN's energies, in the same gap, has (+2/+1) at 0.04 eV; (+1/0) at 0.43 eV; (0/−1) at 1.71 eV; (−1/−2) at 1.71 eV.", "At a charge of +1, with one unpaired electron and 76% of the atoms' spin on one Se and one S, it has 3 Se at 2.42 to 2.51 Å, where Zn had 4 Se at 2.44 Å (of which 1 Se is now 2.98 Å away), and lies 0.5 Å off the site. At a charge of 0, it has 3 Se at 2.43 to 2.50 Å, where Zn had 4 Se at 2.44 Å (of which 1 Se is now 3.32 Å away), and lies 0.9 Å off the site. At a charge of −2, it has 1 Se at 2.20 Å and 1 Zn at 2.28 Å, where Zn had 4 Se at 2.44 Å (of which 3 Se are now 3.03 to 3.59 Å away), and lies 1.7 Å off the site, and one Se atom has moved 1.1 Å away from the defect's site.", "HSE06 often makes so wide a gap too narrow, by a few tenths of an eV or, in the widest, by over 2 eV, so levels may lie further from one edge or both than is given, and one just inside the true gap may be missed."]}, "run_times": {"this_property": ["Our DFT code, r²SCAN single point (10 atoms, 49 k-points): 9 s on 4 vCPUs (AMD EPYC).", "Our DFT code, HSE06 single point (10 atoms, 49 k-points): 25 s on 16 vCPUs (AMD EPYC).", "Our DFT code, r²SCAN single point with band energies (10 atoms, 100 k-points, bands at 4 k-points): 13 s on 4 vCPUs (AMD EPYC).", "Our DFT code, r²SCAN DFPT Γ-point phonons, permittivity and Born charges with their ground state (10 atoms, 100 k-points, further k-points of its own for the field's response): 76 s on 16 vCPUs (AMD EPYC).", "pydefect, finite-size charge corrections, 29 runs: 2 to 4 s each on 4 vCPUs (AMD EPYC), summing to 70 s.", "Its runs, timed or not, include those on the perfect crystal, and the semilocal search for the defect's structures."]}}